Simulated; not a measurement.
{"formula": "Au4SnSb3", "space_group": "Imm2", "property": "electric field gradients and quadrupole couplings", "method": {"name": "r²SCAN", "program": "dft", "known_error": "These runs use's own PAW data, which differ from the ground state's."}, "notes": ["The gradients are for atoms at rest. Vzz is the tensor's principal value of largest size. A coupling is the size of eQVzz/h, for the isotope's tabulated quadrupole moment Q (Stone, IAEA, INDC(NDS)-0833, 2021). A site's number counts its element's sites in the structure's order.", "Spin–orbit coupling is left out, which can move the gradients at and beside Au, Sn and Sb. In our tests it moved some heavy elements' by next to nothing, and Bi's in Bi₂Se₃ by over half."], "caution": "Some of these results are doubtful; see the notes after them.", "structure": {"cell": {"a": 4.416, "b": 11.179, "c": 7.651}, "sites": [["Au", "4d", 0, 0.1252, 0], ["Au", "4d", 0, 0.3758, 0.0058], ["Sn", "2a", 0, 0, 0.6691], ["Sb", "2b", 0, 0.5, 0.6676], ["Sb", "4d", 0, 0.2532, 0.3374]], "relaxed_in": "r²SCAN", "starting_structure": "a calculated one, made by putting other elements into a structure from the Materials Project or the Crystallography Open Database and relaxing it with the learned potential PET-OMat"}, "values": {"sites": {"Au1": {"Vzz_1e21_V_per_m2": -6.03, "asymmetry": 0.76, "Vzz_axis": "along b (towards a neighbouring Au)", "isotope": "197Au", "quadrupole_coupling_size_MHz": 79.7, "highest_NQR_line_MHz": 43.5}, "Au2": {"Vzz_1e21_V_per_m2": -8.28, "asymmetry": 0.41, "Vzz_axis": "along b (towards a neighbouring Au)", "isotope": "197Au", "quadrupole_coupling_size_MHz": 109, "highest_NQR_line_MHz": 56.3}, "Sn": {"Vzz_1e21_V_per_m2": 4.9, "asymmetry": 0.11}, "Sb1": {"Vzz_1e21_V_per_m2": 3.28, "asymmetry": 0.13, "isotope": "121Sb", "quadrupole_coupling_size_MHz": 43.1, "highest_NQR_line_MHz": 12.9}, "Sb2": {"Vzz_1e21_V_per_m2": -4.17, "asymmetry": 0.41, "isotope": "121Sb", "quadrupole_coupling_size_MHz": 54.8, "highest_NQR_line_MHz": 15.9}}}, "ground_state": {"method": "r²SCAN", "program": "dft", "energy_above_hull_meV_per_atom": 39, "magnetic_order": "none"}, "notes_on_the_results": {"notes": ["By Löwdin's projections in the DFT code, Au1's d orbitals hold 9.63 electrons, and dxy + dx²−y² − (dxz + dyz)/2 − dz² is −0.01, with z along the axis of Vzz; Au2's d orbitals hold 9.64 electrons, and dxy + dx²−y² − (dxz + dyz)/2 − dz² is 0.00, with z along the axis of Vzz. These counts move charge from anions to cations, so they compare only between sites with like neighbours, and to about 0.03 electron. A positive imbalance makes Vzz more positive, but uneven p orbitals, which aren't counted, often outweigh it.", "The gradient at Au1 and Au2 is less sure than the known error says. Those of linear gold(I) were 11 to 38% too small, and those of square-planar gold(III) up to 1.9 mm/s off, most of all where the measured one is near zero.", "At Sn, Sb1 and Sb2, a coarser mesh of k-points may change the gradient by up to a quarter, or by 0.04 × 10²¹ V/m² where it is small.", "The remaining notes are on the crystal's structure and ground state.", "Another structure of this formula, one from Alexandria in space group Pm-3m, lies 14 meV per atom below the crystal."]}, "run_times": {"this_property": ["r²SCAN single point with electric field gradients (8 atoms, 2,160 k-points): 2.0 min on 4 vCPUs (Intel Xeon).", "r²SCAN single point with electric field gradients on a coarser k-mesh as a check (8 atoms, 1,080 k-points): 29 s on 4 vCPUs (AMD EPYC).", "r²SCAN single point (8 atoms, 540 k-points): 94 s on 4 vCPUs (Intel Xeon).", "Together these used 16 vCPU-minutes."]}}